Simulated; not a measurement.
{"series": "addition to dangling bonds, as the site changes (reaction: C₂H₄(g) → C₂H₄*; crystal: Si; face: (001)-2×1 with rebonded SB steps; cover of the other sites: H)", "what_changes": "the site", "about": "These values are gathered from the members' own records, and the series may have further members that aren't given here. A pair of members is compared in the methods that have both. The methods disagree on it if two put it in opposite orders, each by more than any stated margin, and it's otherwise too close to tell if one is within that margin. Signs are counted likewise. A percentage is null where the mean size is within the margin. Agreement between methods doesn't show that they're right.", "quantities": [{"quantity": "the largest rise on the whole way from the reactants to the products, any desorption included, in eV", "methods_and_checks": [{"for": ["at the two atoms of the upper terrace's last dimer (bare Si and bare Si)"], "about": "Plane-wave PAW DFT on slabs in the DFT code, with no zero-point terms. A learned potential proposed the structures, r²SCAN+rVV10 converged them, and any other method is a single point on those. This sort of step missed our check against measurements. Against the measured activation energy of acetylene's sticking on Si(001), with zero-point terms added and the lowest of our mechanisms, r²SCAN+rVV10 was 0.50 eV too low (311% of its size). On the same structures the error was 0.48 eV (302%) in HSE06-D3(BJ), 0.41 eV (255%) in rev-vdW-DF2, 0.01 eV (6%) in RPBE. An apparent activation energy of sticking is only a rough measure of the saddle's energy from the gas. RPBE has no dispersion term, so can put a state that dispersion binds, as it does a large adsorbed molecule, far too high. The methods' agreement is therefore also counted without it. A value “on a cluster” is a hybrid's on the slab, corrected to the named method on a cluster that is cut from it, and so isn't independent of that hybrid's."}, {"for": ["at two neighbouring rebonded atoms at a step's foot (bare Si and bare Si)"], "about": "Plane-wave PAW DFT on slabs in the DFT code, with no zero-point terms. A learned potential proposed the structures, r²SCAN+rVV10 converged them, and any other method is a single point on those. This sort of step missed our check against measurements. Against the measured activation energy of acetylene's sticking on Si(001), with zero-point terms added and the lowest of our mechanisms, r²SCAN+rVV10 was 0.50 eV too low (311% of its size). On the same structures the error was 0.48 eV (302%) in HSE06-D3(BJ), 0.41 eV (255%) in rev-vdW-DF2, 0.01 eV (6%) in RPBE. An apparent activation energy of sticking is only a rough measure of the saddle's energy from the gas. RPBE has no dispersion term, so can put a state that dispersion binds, as it does a large adsorbed molecule, far too high. The methods' agreement is therefore also counted without it."}], "members": [{"member": "at the two atoms of the upper terrace's last dimer (bare Si and bare Si)", "r²SCAN+rVV10": 0.01, "CCSD(T) on a cluster": 0.08, "HSE06-D3(BJ)": 0.04, "rev-vdW-DF2": 0.02, "RPBE": 0.0, "ωB97M-V on a cluster": 0.11}, {"member": "at two neighbouring rebonded atoms at a step's foot (bare Si and bare Si)", "note": "No saddle was found.", "r²SCAN+rVV10": 0.0}]}, {"quantity": "the reaction energy, in eV", "methods_and_checks": [{"for": ["at the two atoms of the upper terrace's last dimer (bare Si and bare Si)"], "about": "Plane-wave PAW DFT on slabs in the DFT code, with no zero-point terms. A learned potential proposed the structures, r²SCAN+rVV10 converged them, and any other method is a single point on those. This sort of step missed our check against measurements. Against the measured activation energy of acetylene's sticking on Si(001), with zero-point terms added and the lowest of our mechanisms, r²SCAN+rVV10 was 0.50 eV too low (311% of its size). On the same structures the error was 0.48 eV (302%) in HSE06-D3(BJ), 0.41 eV (255%) in rev-vdW-DF2, 0.01 eV (6%) in RPBE. An apparent activation energy of sticking is only a rough measure of the saddle's energy from the gas. RPBE has no dispersion term, so can put a state that dispersion binds, as it does a large adsorbed molecule, far too high. The methods' agreement is therefore also counted without it. A value “on a cluster” is a hybrid's on the slab, corrected to the named method on a cluster that is cut from it, and so isn't independent of that hybrid's."}, {"for": ["at two neighbouring rebonded atoms at a step's foot (bare Si and bare Si)"], "about": "Plane-wave PAW DFT on slabs in the DFT code, with no zero-point terms. A learned potential proposed the structures, r²SCAN+rVV10 converged them, and any other method is a single point on those. This sort of step missed our check against measurements. Against the measured activation energy of acetylene's sticking on Si(001), with zero-point terms added and the lowest of our mechanisms, r²SCAN+rVV10 was 0.50 eV too low (311% of its size). On the same structures the error was 0.48 eV (302%) in HSE06-D3(BJ), 0.41 eV (255%) in rev-vdW-DF2, 0.01 eV (6%) in RPBE. An apparent activation energy of sticking is only a rough measure of the saddle's energy from the gas. RPBE has no dispersion term, so can put a state that dispersion binds, as it does a large adsorbed molecule, far too high. The methods' agreement is therefore also counted without it."}], "members": [{"member": "at the two atoms of the upper terrace's last dimer (bare Si and bare Si)", "r²SCAN+rVV10": -2.37, "CCSD(T) on a cluster": -2.18, "HSE06-D3(BJ)": -2.42, "rev-vdW-DF2": -2.15, "RPBE": -1.76, "ωB97M-V on a cluster": -2.44}, {"member": "at two neighbouring rebonded atoms at a step's foot (bare Si and bare Si)", "r²SCAN+rVV10": -2.64, "HSE06-D3(BJ)": -2.71, "rev-vdW-DF2": -2.59, "RPBE": -2.08, "ωB97M-V": -2.93}], "agreement": {"margin": 0.03, "all methods but CCSD(T) on a cluster and RPBE and ωB97M-V on a cluster": {"on_each_member's_sign": {"agree": 2, "disagree": 0}, "on_each_pair's_order": {"agree": 1, "disagree": 0}}, "all methods": {"on_each_member's_sign": {"agree": 2, "disagree": 0}, "on_each_pair's_order": {"agree": 1, "disagree": 0}}, "HSE06-D3(BJ) against r²SCAN+rVV10": {"on_each_member's_sign": {"agree": 2, "disagree": 0}, "on_each_pair's_order": {"agree": 1, "disagree": 0}, "mean_difference": -0.06, "mean_absolute_difference_as_percent_of_the_mean_size": 2.4, "mean_absolute_difference_in_changes_between_members_as_percent_of_their_mean_size": 7.4}, "rev-vdW-DF2 against r²SCAN+rVV10": {"on_each_member's_sign": {"agree": 2, "disagree": 0}, "on_each_pair's_order": {"agree": 1, "disagree": 0}, "mean_difference": 0.135, "mean_absolute_difference_as_percent_of_the_mean_size": 5.4, "mean_absolute_difference_in_changes_between_members_as_percent_of_their_mean_size": 63.0}, "RPBE against r²SCAN+rVV10": {"on_each_member's_sign": {"agree": 2, "disagree": 0}, "on_each_pair's_order": {"agree": 1, "disagree": 0}, "mean_difference": 0.585, "mean_absolute_difference_as_percent_of_the_mean_size": 23.4, "mean_absolute_difference_in_changes_between_members_as_percent_of_their_mean_size": 18.5}}}]}